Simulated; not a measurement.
{"formula": "IrNb3S8", "space_group": "C2/m", "property": "orbital make-up of the electronic states", "method": {"name": "r²SCAN+rVV10, with Löwdin's projections of the states", "program": "our DFT code", "known_error": "In our tests on 61 crystals, our DFT code and VASP agreed within 0.05 eV on a centre and 1 point on a share nine times in ten, but another choice of orbitals often changes a share by 10 to 60% of itself, and typically moves a centre by 0.1 eV, or by 0.3 for an early metal's d and 0.7 for a metal's p."}, "notes": ["Our DFT code projects the states on free atoms' orbitals, made orthogonal by Löwdin's method, and our own script averages over energy, so counts and shares are approximate.", "A shell's centre is the mean energy of the middle 80% of its filled states, over all its element's atoms, and its marks are the means around their 10% and 90% points. Its count includes its share of the bonds, so a formally empty shell has one too.", "Energies are from the Fermi level, and states are counted down to −12 eV, or −17 for Nb 4d and S 3p. A shell may have gaps between its marks, so its centre is a mean and needn't be a level. Weight in a distant band can pull a mark far out, and the centre too.", "Densities of states are of both spins, and are converged to about 5%, except beside narrow peaks and in dips. Those at the Fermi level are averaged over about 0.1 eV, so beside a steep edge they take in its tail.", "The rest of the states lies in shells that aren't named, such as most elements' outer s, or in no orbital, as between the atoms. Most metals' empty p shells aren't projected on, so their neighbours' counts and shares take in part of that weight.", "These states are calculated without spin–orbit coupling, which would split Ir 5d."], "caution": "The crystal's structure or ground state is in some doubt; see the notes after the results.", "structure": {"cell": {"a": 11.604, "b": 6.709, "c": 8.301, "beta": 134.42}, "sites": [["Ir", "2a", 0, 0, 0], ["Nb", "2b", 0, 0.5, 0], ["Nb", "4e", 0.25, 0.25, 0], ["S", "4i", 0.0346, 0, 0.7442], ["S", "4i", 0.4613, 0, 0.2563], ["S", "8j", 0.2087, 0.244, 0.2545]], "relaxed_in": "r²SCAN+rVV10", "starting_structure": "a calculated one from the Materials Project"}, "values": {"filled_shells": {"Ir 5d": {"electrons_per_atom": 7.5, "centre_eV": -3.86, "lower_mark_eV": -6.0, "upper_mark_eV": -1.1}, "Nb 4d": {"electrons_per_atom": 3.9, "centre_eV": null, "lower_mark_eV": null, "upper_mark_eV": -0.8}, "S 3p": {"electrons_per_atom": 4.4, "centre_eV": -3.83, "lower_mark_eV": -6.0, "upper_mark_eV": -1.5}}, "states_at_the_fermi_level_per_eV_per_atom": 0.26, "mean_states_per_eV_per_atom_in_ranges_from_the_fermi_level": {"−1.5 to 0 eV": 0.39, "−0.3 to 0 eV": 0.31, "0 to 0.3 eV": 0.28, "0 to 1.5 eV": 0.59}, "shares_at_the_fermi_level_percent": {"Nb 4d": 53, "S 3p": 38, "Ir 5d": 5, "the rest": 4}, "states_at_the_fermi_level_per_eV_per_atom_of_its_element": {"Ir 5d": 0.15, "Nb 4d": 0.56, "S 3p": 0.15}}, "ground_state": {"method": "r²SCAN+rVV10", "program": "our DFT code", "energy_above_hull_meV_per_atom": 101, "magnetic_order": "none"}, "notes_on_the_results": {"notes": ["Part of Nb 4d lies far down, among the s bands, which pull its lower mark down to −10.3 eV, and can pull its centre too, which comes out at −4.11 eV, so neither is given as a value.", "Within 1.5 eV of the Fermi level the density of states, per eV and atom and averaged over about 0.1 eV, is highest (1.02) at +0.70 eV. Within 1.5 eV of the Fermi level it is lowest (0.13) at −0.60 eV.", "The remaining notes are on the crystal's structure and ground state.", "Another structure of this formula, one built by analogy in space group Cc, lies 47 meV per atom below the crystal."]}, "run_times": {"this_property": ["Our DFT code, r²SCAN+rVV10 single point with density of states (12 atoms, 7×7×7 k-mesh, 13×13×13 k-mesh for the density of states): 34 s on 16 vCPUs (AMD EPYC)."]}}